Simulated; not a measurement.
{"formula": "KYRuH6", "space_group": "F-43m", "property": "refractive index and optical absorption", "method": {"name": "r²SCAN by independent particles, moved to HSE06's gap, without excitons, local fields, phonons or spin–orbit coupling", "program": "dft", "known_error": "In our tests on 54 crystals with direct gaps over 1.2 eV, it missed the refractive index measured below the gap by 3% on average, while Abbe numbers were about a quarter too high, and absorption near the edge was often only half the measured."}, "notes": ["If this gap lies between the filled and the empty d levels of Ru, excitations within that shell can absorb light far below it.", "The onsets share the error of HSE06's gap. In our tests on 13 compounds of Ru, Rh or Os without moments, to which it gave under 2.3 eV, HSE06's gap was always wider than the measured one, by 0.35 eV on average.", "The remaining notes are on the crystal's structure and ground state.", "The gap in r²SCAN is typically 20 to 30% too narrow, by our tests."], "caution": "Some of these results are doubtful; see the notes after them.", "structure": {"cell": {"a": 7.286}, "sites": [["K", "4a", 0, 0, 0], ["Y", "4b", 0.5, 0.5, 0.5], ["Ru", "4c", 0.25, 0.25, 0.25], ["H", "24g", 0.0154, 0.25, 0.25]], "relaxed_in": "r²SCAN", "starting_structure": "a calculated one, made by putting other elements into a structure from the Materials Project or the Crystallography Open Database and relaxing it with the learned potential PET-OMat"}, "values": {"refractive_index_at_long_wavelengths": 2.17, "electronic_permittivity": 4.72, "refractive_index_at_589_nm": 2.25, "abbe_number": 19, "onset_of_direct_absorption_at_1_per_μm_eV": 3.74, "onset_above_band_gap_eV": 0.08, "onset_of_direct_absorption_at_10_per_μm_eV": 4.52, "direct_absorption_at_589_nm_per_μm": 0, "efficiency_of_an_ideal_solar_cell_0.5_μm_thick_by_direct_absorption_percent": 0.4}, "ground_state": {"method": "r²SCAN", "program": "dft", "energy_above_hull_meV_per_atom": 0, "magnetic_order": "none"}, "notes_on_the_results": {"notes": ["Every transition is moved up by 1.03 eV, which makes the least direct gap 3.74 eV, as in HSE06. The band gap in HSE06 is 3.67 eV, and without phonons nothing is absorbed between the two.", "The transition across r²SCAN's least direct gap, at X, is weak: its Kane energy 2|p|²/m is 0.33 eV, as a mean over polarisations. That is summed over the 2 transitions within about 0.03 eV of the lowest. The first transition at that point whose mean Kane energy is 1 eV or more lies 1.30 eV higher.", "Up to 11 eV, the mean ε₂, smoothed by 0.1 eV, has 5 peaks, of which the lowest in energy and the most prominent are 6.7 at 5.2 eV, 9.4 at 6.5 eV, 3.8 at 8.2 eV and 6.2 at 10.0 eV.", "Spin–orbit coupling, which is left out, narrows the band gap by 0.09 eV, and may move the onsets by as much."]}, "run_times": {"this_property": ["HSE06 single point with band energies (9 atoms, 5×5×5 k-mesh, bands at 3 k-points): 15 s on 16 vCPUs (AMD EPYC).", "r²SCAN single point with independent-particle optics (9 atoms, 6×6×6 k-mesh, 55 bands, k·p interpolation between the k-points): 14 s on 4 vCPUs (Intel Xeon).", "r²SCAN single point with independent-particle optics (9 atoms, 6×6×6 k-mesh, 1 k-point for the optics, 24 empty bands): 5 s on 4 vCPUs (Intel Xeon).", "Together these used 5.3 vCPU-minutes."]}}